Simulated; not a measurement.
{"series": "O K edges: oxygen vacancies in amorphous In–Ga–Zn oxide (In:Ga:Zn = 2:3:1)", "what_changes": "the site", "about": "These values are gathered from the members' own records, and the series may have further members that aren't given here. A pair of members is compared in the methods that have both. The methods disagree on it if two put it in opposite orders, each by more than any stated margin, and it's otherwise too close to tell if one is within that margin. Signs are counted likewise. A percentage is null where the mean size is within the margin. Agreement between methods doesn't show that they're right.", "quantities": [{"quantity": "the edge of the most changed O within 4 Å at charge 0, in eV", "methods_and_checks": ["Plane-wave PAW DFT in VASP 6.6.1, with the potentials In_d, Ga_d_GW, Zn, O and H, at 450 eV, in a periodic amorphous cell of about 72 metal atoms, made self-consistent at the one k-point (¼, ¼, ¼). Each run begins with a rough one in PBEsol, which in a charged cell gives a BRMIX warning, as it starts from neutral atoms. Every run is a single point at a structure that r²SCAN relaxed in our DFT code, in a cell that a learned potential had quenched. A defect's structure is a minimum from a search about one site. It needn't be the lowest there, nor its charge the stable one. Its O are matched to the perfect film's by the least movement, which also names any vacant site, and a distance from the defect is from the nearest of that site and its H. The O K edge is the absorption of X-rays by one O's 1s electron, in the dipole approximation, as the mean of three polarisations. The cell is made self-consistent, without spin, with a whole 1s electron or half of one taken from that O and from the cell, in the meta-GGA r²SCAN or LAK. With that density held, the empty levels are found at four special k-points. A line's energy is its level, plus the cost in total energy of the whole hole in the same functional, plus one constant for each method, which puts crystalline ZnO's highest peak at 537.6 eV, the median of seven published spectra, which span 1.1 eV. Lines are Gaussians, 1 eV wide at half height, and there are no vibrations or excitations of a second electron. Everything is for 528 to 548 eV. The edge is where the cross-section first reaches 0.25 Mb, the mean energy is weighted by it, and a peak is a maximum that stands out by 3% of the highest. An initial-state shift is the depth of r²SCAN's 1s level with no hole, less the mean in the perfect cell. For that, the levels of the half of the atoms that lie furthest from the defect are aligned with the perfect cell's. The O is the hydroxyl's, or at a vacancy the one within 4 Å whose level the vacancy changes most, up or down. It's compared with the O at the same site of the perfect film. A film's spectrum would be the mean over all its O. In, Ga and Zn count as bonded to O within 2.65, 2.35 and 2.5 Å, and to H within 2.45, 2.2 and 2.25, and H to O within 1.3. At three sites in r²SCAN with a whole hole, a 3×3×3 mesh in place of the four k-points changed the cross-section by 1% on average, and moved the edge and peaks by at most 0.1 eV, though a faint peak can come or go. No larger cell was tried, and no second code has repeated a spectrum. Six measured peaks of crystalline β-Ga₂O₃, In₂O₃ and Mg(OH)₂ were compared with our nearest ones. On the scale that we had fixed beforehand, from the highest peaks of ZnO and MgO, r²SCAN's with a whole hole were 1.0 eV off on average, or 30% of the peaks' spacing, which misses our bar of 15%. That matched different peaks of MgO, so after seeing the spectra we set the scale here on ZnO alone. On it the miss is 0.5 eV (15%) with a whole hole in either functional, which is no fresh test. Half a hole does as well on the oxides, but gives no separate first peak in the hydroxide. The heights weren't checked, and we found no measured spectrum of a film like these or of a defect."], "members": [{"member": "cell 1, site 162, O 135 (InGa3)", "r²SCAN, whole hole": 532.25, "r²SCAN, half a hole": 532.09, "LAK, whole hole": 532.25}, {"member": "cell 1, site 86, O 162 (In2GaZn)", "r²SCAN, whole hole": 532.79, "r²SCAN, half a hole": 532.68, "LAK, whole hole": 532.77}, {"r²SCAN, half a hole": 531.74}, {"r²SCAN, half a hole": 531.28, "LAK, whole hole": 531.36}, {"member": "cell 2, site 158, O 78 (InGa2)", "note": "Its form is shallow in r²SCAN, and may ionise in a larger cell.", "r²SCAN, whole hole": 530.68, "r²SCAN, half a hole": 530.29, "LAK, whole hole": 530.56}, {"note": "Its form leaves a lasting rearrangement of the film.", "r²SCAN, whole hole": 533.07, "r²SCAN, half a hole": 533.08, "LAK, whole hole": 532.95}, {"member": "cell 3, site 127, O 126 (Ga2Zn)", "LAK, whole hole": 532.38}, {"r²SCAN, whole hole": 532.28, "r²SCAN, half a hole": 532.11, "LAK, whole hole": 532.26}, {"r²SCAN, whole hole": 530.93, "r²SCAN, half a hole": 530.66, "LAK, whole hole": 530.89}, {"member": "cell 4, site 163, O 128 (GaZn2)", "r²SCAN, whole hole": 532.16, "r²SCAN, half a hole": 532.04, "LAK, whole hole": 532.11}, {"r²SCAN, half a hole": 531.43, "LAK, whole hole": 531.51}, {"r²SCAN, half a hole": 531.64, "LAK, whole hole": 531.82}, {"member": "cell 5, site 122, O 114 (InGa2)", "r²SCAN, whole hole": 532.21, "r²SCAN, half a hole": 532.14, "LAK, whole hole": 532.13}, {"member": "cell 5, site 98, O 147 (In2Ga)", "r²SCAN, whole hole": 531.43, "r²SCAN, half a hole": 531.22, "LAK, whole hole": 531.4}, {"member": "cell 6, site 116, O 154 (In2Ga)", "r²SCAN, whole hole": 531.41, "r²SCAN, half a hole": 531.27, "LAK, whole hole": 531.33}, {"member": "cell 6, site 147, O 150 (InGa2)", "r²SCAN, whole hole": 531.95, "r²SCAN, half a hole": 532.05}, {"member": "cell 6, site 72, O 151 (InGa2)", "r²SCAN, half a hole": 531.22}, {"member": "cell 7, site 124, O 126 (Ga3)", "note": "Its form leaves a lasting rearrangement of the film.", "r²SCAN, whole hole": 533.31, "r²SCAN, half a hole": 533.3, "LAK, whole hole": 533.3}, {"member": "cell 7, site 93, O 128 (In2Ga)", "r²SCAN, whole hole": 531.23, "r²SCAN, half a hole": 531.01, "LAK, whole hole": 531.17}, {"r²SCAN, whole hole": 530.94, "r²SCAN, half a hole": 530.81, "LAK, whole hole": 530.9}, {"member": "cell 8, site 117, O 116 (InGa2Zn)", "r²SCAN, whole hole": 532.0, "r²SCAN, half a hole": 531.73, "LAK, whole hole": 531.96}, {"note": "Its form leaves a lasting rearrangement of the film.", "LAK, whole hole": 531.56}]}, {"quantity": "the mean energy of the most changed O within 4 Å at charge 0, in eV", "methods_and_checks": ["Plane-wave PAW DFT in VASP 6.6.1, with the potentials In_d, Ga_d_GW, Zn, O and H, at 450 eV, in a periodic amorphous cell of about 72 metal atoms, made self-consistent at the one k-point (¼, ¼, ¼). Each run begins with a rough one in PBEsol, which in a charged cell gives a BRMIX warning, as it starts from neutral atoms. Every run is a single point at a structure that r²SCAN relaxed in our DFT code, in a cell that a learned potential had quenched. A defect's structure is a minimum from a search about one site. It needn't be the lowest there, nor its charge the stable one. Its O are matched to the perfect film's by the least movement, which also names any vacant site, and a distance from the defect is from the nearest of that site and its H. The O K edge is the absorption of X-rays by one O's 1s electron, in the dipole approximation, as the mean of three polarisations. The cell is made self-consistent, without spin, with a whole 1s electron or half of one taken from that O and from the cell, in the meta-GGA r²SCAN or LAK. With that density held, the empty levels are found at four special k-points. A line's energy is its level, plus the cost in total energy of the whole hole in the same functional, plus one constant for each method, which puts crystalline ZnO's highest peak at 537.6 eV, the median of seven published spectra, which span 1.1 eV. Lines are Gaussians, 1 eV wide at half height, and there are no vibrations or excitations of a second electron. Everything is for 528 to 548 eV. The edge is where the cross-section first reaches 0.25 Mb, the mean energy is weighted by it, and a peak is a maximum that stands out by 3% of the highest. An initial-state shift is the depth of r²SCAN's 1s level with no hole, less the mean in the perfect cell. For that, the levels of the half of the atoms that lie furthest from the defect are aligned with the perfect cell's. The O is the hydroxyl's, or at a vacancy the one within 4 Å whose level the vacancy changes most, up or down. It's compared with the O at the same site of the perfect film. A film's spectrum would be the mean over all its O. In, Ga and Zn count as bonded to O within 2.65, 2.35 and 2.5 Å, and to H within 2.45, 2.2 and 2.25, and H to O within 1.3. At three sites in r²SCAN with a whole hole, a 3×3×3 mesh in place of the four k-points changed the cross-section by 1% on average, and moved the edge and peaks by at most 0.1 eV, though a faint peak can come or go. No larger cell was tried, and no second code has repeated a spectrum. Six measured peaks of crystalline β-Ga₂O₃, In₂O₃ and Mg(OH)₂ were compared with our nearest ones. On the scale that we had fixed beforehand, from the highest peaks of ZnO and MgO, r²SCAN's with a whole hole were 1.0 eV off on average, or 30% of the peaks' spacing, which misses our bar of 15%. That matched different peaks of MgO, so after seeing the spectra we set the scale here on ZnO alone. On it the miss is 0.5 eV (15%) with a whole hole in either functional, which is no fresh test. Half a hole does as well on the oxides, but gives no separate first peak in the hydroxide. The heights weren't checked, and we found no measured spectrum of a film like these or of a defect."], "members": [{"member": "cell 1, site 162, O 135 (InGa3)", "r²SCAN, whole hole": 538.87, "r²SCAN, half a hole": 539.16, "LAK, whole hole": 538.88}, {"member": "cell 1, site 86, O 162 (In2GaZn)", "r²SCAN, whole hole": 538.96, "r²SCAN, half a hole": 539.31, "LAK, whole hole": 538.95}, {"r²SCAN, whole hole": 538.25}, {"r²SCAN, half a hole": 538.54}, {"member": "cell 2, site 158, O 78 (InGa2)", "note": "Its form is shallow in r²SCAN, and may ionise in a larger cell.", "LAK, whole hole": 538.81}, {"note": "Its form leaves a lasting rearrangement of the film.", "r²SCAN, whole hole": 538.71, "r²SCAN, half a hole": 539.18, "LAK, whole hole": 538.64}, {"member": "cell 3, site 127, O 126 (Ga2Zn)", "r²SCAN, whole hole": 538.82, "r²SCAN, half a hole": 539.17, "LAK, whole hole": 538.76}, {"r²SCAN, whole hole": 538.91, "r²SCAN, half a hole": 539.28, "LAK, whole hole": 538.87}, {"r²SCAN, whole hole": 538.48, "r²SCAN, half a hole": 538.61}, {"member": "cell 4, site 163, O 128 (GaZn2)", "r²SCAN, half a hole": 538.92}, {"r²SCAN, whole hole": 538.34, "r²SCAN, half a hole": 538.38}, {"r²SCAN, whole hole": 538.14, "r²SCAN, half a hole": 538.19}, {"r²SCAN, whole hole": 538.55, "r²SCAN, half a hole": 538.73, "LAK, whole hole": 538.55}, {"member": "cell 5, site 122, O 114 (InGa2)", "r²SCAN, whole hole": 538.68, "r²SCAN, half a hole": 539.03, "LAK, whole hole": 538.65}, {"r²SCAN, whole hole": 538.35, "r²SCAN, half a hole": 538.5, "LAK, whole hole": 538.34}, {"member": "cell 5, site 98, O 147 (In2Ga)", "r²SCAN, whole hole": 538.94, "r²SCAN, half a hole": 539.09, "LAK, whole hole": 538.94}, {"member": "cell 6, site 116, O 154 (In2Ga)", "r²SCAN, whole hole": 538.21, "r²SCAN, half a hole": 538.36, "LAK, whole hole": 538.18}, {"member": "cell 6, site 147, O 150 (InGa2)", "r²SCAN, whole hole": 538.5, "LAK, whole hole": 538.48}, {"member": "cell 6, site 72, O 151 (InGa2)", "r²SCAN, whole hole": 539.25, "r²SCAN, half a hole": 539.6, "LAK, whole hole": 539.25}, {"member": "cell 7, site 124, O 126 (Ga3)", "note": "Its form leaves a lasting rearrangement of the film.", "r²SCAN, whole hole": 538.52, "r²SCAN, half a hole": 538.98, "LAK, whole hole": 538.52}, {"r²SCAN, half a hole": 538.36}, {"member": "cell 7, site 93, O 128 (In2Ga)", "r²SCAN, whole hole": 538.35, "LAK, whole hole": 538.31}, {"r²SCAN, whole hole": 538.53, "LAK, whole hole": 538.52}, {"member": "cell 8, site 117, O 116 (InGa2Zn)", "r²SCAN, whole hole": 538.48, "r²SCAN, half a hole": 538.81}, {"note": "Its form leaves a lasting rearrangement of the film."}, {"r²SCAN, whole hole": 537.97, "r²SCAN, half a hole": 538.08, "LAK, whole hole": 537.94}, {"r²SCAN, whole hole": 538.39, "r²SCAN, half a hole": 538.62, "LAK, whole hole": 538.36}]}, {"quantity": "the change from the perfect film in the edge of the most changed O within 4 Å at charge 0, in eV", "methods_and_checks": ["Plane-wave PAW DFT in VASP 6.6.1, with the potentials In_d, Ga_d_GW, Zn, O and H, at 450 eV, in a periodic amorphous cell of about 72 metal atoms, made self-consistent at the one k-point (¼, ¼, ¼). Each run begins with a rough one in PBEsol, which in a charged cell gives a BRMIX warning, as it starts from neutral atoms. Every run is a single point at a structure that r²SCAN relaxed in our DFT code, in a cell that a learned potential had quenched. A defect's structure is a minimum from a search about one site. It needn't be the lowest there, nor its charge the stable one. Its O are matched to the perfect film's by the least movement, which also names any vacant site, and a distance from the defect is from the nearest of that site and its H. The O K edge is the absorption of X-rays by one O's 1s electron, in the dipole approximation, as the mean of three polarisations. The cell is made self-consistent, without spin, with a whole 1s electron or half of one taken from that O and from the cell, in the meta-GGA r²SCAN or LAK. With that density held, the empty levels are found at four special k-points. A line's energy is its level, plus the cost in total energy of the whole hole in the same functional, plus one constant for each method, which puts crystalline ZnO's highest peak at 537.6 eV, the median of seven published spectra, which span 1.1 eV. Lines are Gaussians, 1 eV wide at half height, and there are no vibrations or excitations of a second electron. Everything is for 528 to 548 eV. The edge is where the cross-section first reaches 0.25 Mb, the mean energy is weighted by it, and a peak is a maximum that stands out by 3% of the highest. An initial-state shift is the depth of r²SCAN's 1s level with no hole, less the mean in the perfect cell. For that, the levels of the half of the atoms that lie furthest from the defect are aligned with the perfect cell's. The O is the hydroxyl's, or at a vacancy the one within 4 Å whose level the vacancy changes most, up or down. It's compared with the O at the same site of the perfect film. A film's spectrum would be the mean over all its O. In, Ga and Zn count as bonded to O within 2.65, 2.35 and 2.5 Å, and to H within 2.45, 2.2 and 2.25, and H to O within 1.3. At three sites in r²SCAN with a whole hole, a 3×3×3 mesh in place of the four k-points changed the cross-section by 1% on average, and moved the edge and peaks by at most 0.1 eV, though a faint peak can come or go. No larger cell was tried, and no second code has repeated a spectrum. Six measured peaks of crystalline β-Ga₂O₃, In₂O₃ and Mg(OH)₂ were compared with our nearest ones. On the scale that we had fixed beforehand, from the highest peaks of ZnO and MgO, r²SCAN's with a whole hole were 1.0 eV off on average, or 30% of the peaks' spacing, which misses our bar of 15%. That matched different peaks of MgO, so after seeing the spectra we set the scale here on ZnO alone. On it the miss is 0.5 eV (15%) with a whole hole in either functional, which is no fresh test. Half a hole does as well on the oxides, but gives no separate first peak in the hydroxide. The heights weren't checked, and we found no measured spectrum of a film like these or of a defect."], "members": [{"member": "cell 1, site 162, O 135 (InGa3)", "r²SCAN, whole hole": -0.44, "r²SCAN, half a hole": -0.68, "LAK, whole hole": -0.38}, {"LAK, whole hole": 0.21}, {"r²SCAN, whole hole": -0.23, "r²SCAN, half a hole": -0.45, "LAK, whole hole": -0.22}, {"member": "cell 1, site 86, O 162 (In2GaZn)", "r²SCAN, whole hole": 0.5, "r²SCAN, half a hole": 0.47, "LAK, whole hole": 0.52}, {"r²SCAN, whole hole": -0.43, "r²SCAN, half a hole": -0.6, "LAK, whole hole": -0.42}, {"r²SCAN, whole hole": 0.46, "r²SCAN, half a hole": 0.11}, {"member": "cell 2, site 158, O 78 (InGa2)", "note": "Its form is shallow in r²SCAN, and may ionise in a larger cell.", "r²SCAN, whole hole": -0.89, "r²SCAN, half a hole": -1.14, "LAK, whole hole": -0.97}, {"r²SCAN, whole hole": -0.24, "r²SCAN, half a hole": -0.31, "LAK, whole hole": -0.23}, {"note": "Its form leaves a lasting rearrangement of the film.", "r²SCAN, whole hole": 0.42, "r²SCAN, half a hole": 0.07, "LAK, whole hole": 0.36}, {"member": "cell 3, site 127, O 126 (Ga2Zn)", "r²SCAN, whole hole": -0.44, "r²SCAN, half a hole": -0.7, "LAK, whole hole": -0.46}, {"r²SCAN, whole hole": -0.26, "r²SCAN, half a hole": -0.42}, {"r²SCAN, whole hole": 0.05, "r²SCAN, half a hole": -0.02, "LAK, whole hole": 0.02}, {"r²SCAN, whole hole": -0.22, "r²SCAN, half a hole": -0.33, "LAK, whole hole": -0.23}, {"member": "cell 4, site 163, O 128 (GaZn2)", "r²SCAN, whole hole": -0.48, "r²SCAN, half a hole": -0.51, "LAK, whole hole": -0.48}, {"r²SCAN, whole hole": 0.08, "r²SCAN, half a hole": 0.01, "LAK, whole hole": 0.09}, {"r²SCAN, whole hole": -1.16, "r²SCAN, half a hole": -1.27, "LAK, whole hole": -1.2}, {"r²SCAN, whole hole": 0.21, "r²SCAN, half a hole": 0.11}, {"member": "cell 5, site 122, O 114 (InGa2)", "r²SCAN, whole hole": -0.3, "r²SCAN, half a hole": -0.49, "LAK, whole hole": -0.36}, {"r²SCAN, whole hole": -0.13, "LAK, whole hole": -0.15}, {"member": "cell 5, site 98, O 147 (In2Ga)", "r²SCAN, whole hole": -0.35, "r²SCAN, half a hole": -0.46, "LAK, whole hole": -0.32}, {"r²SCAN, whole hole": -0.09, "r²SCAN, half a hole": -0.08, "LAK, whole hole": -0.1}, {"member": "cell 6, site 116, O 154 (In2Ga)", "r²SCAN, whole hole": -0.29, "r²SCAN, half a hole": -0.48, "LAK, whole hole": -0.31}, {"member": "cell 6, site 147, O 150 (InGa2)", "r²SCAN, half a hole": -0.29, "LAK, whole hole": -0.25}, {"member": "cell 6, site 72, O 151 (InGa2)", "r²SCAN, whole hole": -0.78, "r²SCAN, half a hole": -1.12, "LAK, whole hole": -0.8}, {"member": "cell 7, site 124, O 126 (Ga3)", "note": "Its form leaves a lasting rearrangement of the film.", "r²SCAN, whole hole": 0.52, "r²SCAN, half a hole": 0.38, "LAK, whole hole": 0.54}, {"r²SCAN, whole hole": 0.0, "r²SCAN, half a hole": -0.11, "LAK, whole hole": 0.0}, {"member": "cell 7, site 93, O 128 (In2Ga)", "r²SCAN, whole hole": -0.78, "r²SCAN, half a hole": -0.96, "LAK, whole hole": -0.79}, {"r²SCAN, whole hole": -0.86, "r²SCAN, half a hole": -0.85, "LAK, whole hole": -0.83}, {"member": "cell 8, site 117, O 116 (InGa2Zn)", "r²SCAN, whole hole": -0.51, "r²SCAN, half a hole": -0.65, "LAK, whole hole": -0.5}, {"note": "Its form leaves a lasting rearrangement of the film.", "r²SCAN, whole hole": -0.2, "r²SCAN, half a hole": -0.29, "LAK, whole hole": -0.2}, {"r²SCAN, half a hole": -0.32, "LAK, whole hole": -0.44}, {"r²SCAN, whole hole": -0.28, "r²SCAN, half a hole": -0.28, "LAK, whole hole": -0.16}]}, {"quantity": "the change from the perfect film in the mean energy of the most changed O within 4 Å at charge 0, in eV", "methods_and_checks": ["Plane-wave PAW DFT in VASP 6.6.1, with the potentials In_d, Ga_d_GW, Zn, O and H, at 450 eV, in a periodic amorphous cell of about 72 metal atoms, made self-consistent at the one k-point (¼, ¼, ¼). Each run begins with a rough one in PBEsol, which in a charged cell gives a BRMIX warning, as it starts from neutral atoms. Every run is a single point at a structure that r²SCAN relaxed in our DFT code, in a cell that a learned potential had quenched. A defect's structure is a minimum from a search about one site. It needn't be the lowest there, nor its charge the stable one. Its O are matched to the perfect film's by the least movement, which also names any vacant site, and a distance from the defect is from the nearest of that site and its H. The O K edge is the absorption of X-rays by one O's 1s electron, in the dipole approximation, as the mean of three polarisations. The cell is made self-consistent, without spin, with a whole 1s electron or half of one taken from that O and from the cell, in the meta-GGA r²SCAN or LAK. With that density held, the empty levels are found at four special k-points. A line's energy is its level, plus the cost in total energy of the whole hole in the same functional, plus one constant for each method, which puts crystalline ZnO's highest peak at 537.6 eV, the median of seven published spectra, which span 1.1 eV. Lines are Gaussians, 1 eV wide at half height, and there are no vibrations or excitations of a second electron. Everything is for 528 to 548 eV. The edge is where the cross-section first reaches 0.25 Mb, the mean energy is weighted by it, and a peak is a maximum that stands out by 3% of the highest. An initial-state shift is the depth of r²SCAN's 1s level with no hole, less the mean in the perfect cell. For that, the levels of the half of the atoms that lie furthest from the defect are aligned with the perfect cell's. The O is the hydroxyl's, or at a vacancy the one within 4 Å whose level the vacancy changes most, up or down. It's compared with the O at the same site of the perfect film. A film's spectrum would be the mean over all its O. In, Ga and Zn count as bonded to O within 2.65, 2.35 and 2.5 Å, and to H within 2.45, 2.2 and 2.25, and H to O within 1.3. At three sites in r²SCAN with a whole hole, a 3×3×3 mesh in place of the four k-points changed the cross-section by 1% on average, and moved the edge and peaks by at most 0.1 eV, though a faint peak can come or go. No larger cell was tried, and no second code has repeated a spectrum. Six measured peaks of crystalline β-Ga₂O₃, In₂O₃ and Mg(OH)₂ were compared with our nearest ones. On the scale that we had fixed beforehand, from the highest peaks of ZnO and MgO, r²SCAN's with a whole hole were 1.0 eV off on average, or 30% of the peaks' spacing, which misses our bar of 15%. That matched different peaks of MgO, so after seeing the spectra we set the scale here on ZnO alone. On it the miss is 0.5 eV (15%) with a whole hole in either functional, which is no fresh test. Half a hole does as well on the oxides, but gives no separate first peak in the hydroxide. The heights weren't checked, and we found no measured spectrum of a film like these or of a defect."], "members": [{"member": "cell 1, site 162, O 135 (InGa3)", "r²SCAN, whole hole": 0.28, "r²SCAN, half a hole": 0.17, "LAK, whole hole": 0.29}, {"r²SCAN, half a hole": -0.24}, {"r²SCAN, whole hole": -0.81, "r²SCAN, half a hole": -0.95, "LAK, whole hole": -0.83}, {"member": "cell 1, site 86, O 162 (In2GaZn)", "r²SCAN, whole hole": 0.01, "r²SCAN, half a hole": 0.04, "LAK, whole hole": 0.01}, {"r²SCAN, whole hole": -0.09, "r²SCAN, half a hole": -0.15, "LAK, whole hole": -0.1}, {"r²SCAN, whole hole": 0.41, "r²SCAN, half a hole": 0.18, "LAK, whole hole": 0.38}, {"member": "cell 2, site 158, O 78 (InGa2)", "note": "Its form is shallow in r²SCAN, and may ionise in a larger cell.", "r²SCAN, whole hole": -0.11, "r²SCAN, half a hole": -0.33, "LAK, whole hole": -0.08}, {"r²SCAN, whole hole": 0.1, "r²SCAN, half a hole": 0.04, "LAK, whole hole": 0.11}, {"note": "Its form leaves a lasting rearrangement of the film.", "r²SCAN, whole hole": -0.11, "r²SCAN, half a hole": -0.06, "LAK, whole hole": -0.13}, {"member": "cell 3, site 127, O 126 (Ga2Zn)", "r²SCAN, whole hole": 0.09, "r²SCAN, half a hole": 0.01, "LAK, whole hole": 0.1}, {"r²SCAN, whole hole": -0.3, "r²SCAN, half a hole": -0.2, "LAK, whole hole": -0.34}, {"r²SCAN, whole hole": 0.09, "r²SCAN, half a hole": 0.03, "LAK, whole hole": 0.07}, {"r²SCAN, whole hole": -0.01, "r²SCAN, half a hole": -0.1, "LAK, whole hole": -0.02}, {"member": "cell 4, site 163, O 128 (GaZn2)", "r²SCAN, whole hole": 0.05, "r²SCAN, half a hole": -0.04, "LAK, whole hole": 0.04}, {"r²SCAN, whole hole": -0.2, "r²SCAN, half a hole": -0.31}, {"r²SCAN, whole hole": -0.32, "r²SCAN, half a hole": -0.44, "LAK, whole hole": -0.33}, {"r²SCAN, whole hole": 0.11, "r²SCAN, half a hole": 0.09, "LAK, whole hole": 0.11}, {"member": "cell 5, site 122, O 114 (InGa2)", "r²SCAN, whole hole": 0.33, "r²SCAN, half a hole": 0.25, "LAK, whole hole": 0.32}, {"r²SCAN, whole hole": -0.44, "r²SCAN, half a hole": -0.54, "LAK, whole hole": -0.44}, {"member": "cell 5, site 98, O 147 (In2Ga)", "r²SCAN, whole hole": 0.52, "r²SCAN, half a hole": 0.41, "LAK, whole hole": 0.52}, {"r²SCAN, whole hole": 0.06, "r²SCAN, half a hole": 0.02, "LAK, whole hole": 0.08}, {"member": "cell 6, site 116, O 154 (In2Ga)", "r²SCAN, whole hole": 0.06, "r²SCAN, half a hole": 0.0, "LAK, whole hole": 0.06}, {"member": "cell 6, site 147, O 150 (InGa2)", "r²SCAN, whole hole": -0.18, "LAK, whole hole": -0.18}, {"member": "cell 6, site 72, O 151 (InGa2)", "r²SCAN, whole hole": -0.07, "r²SCAN, half a hole": -0.17, "LAK, whole hole": -0.05}, {"member": "cell 7, site 124, O 126 (Ga3)", "note": "Its form leaves a lasting rearrangement of the film.", "r²SCAN, whole hole": 0.15, "r²SCAN, half a hole": 0.2, "LAK, whole hole": 0.16}, {"r²SCAN, whole hole": 0.0, "r²SCAN, half a hole": -0.08, "LAK, whole hole": 0.0}, {"member": "cell 7, site 93, O 128 (In2Ga)", "r²SCAN, whole hole": -0.2, "r²SCAN, half a hole": -0.32, "LAK, whole hole": -0.21}, {"r²SCAN, half a hole": -0.3, "LAK, whole hole": -0.13}, {"member": "cell 8, site 117, O 116 (InGa2Zn)", "r²SCAN, whole hole": -0.5, "r²SCAN, half a hole": -0.57, "LAK, whole hole": -0.51}, {"note": "Its form leaves a lasting rearrangement of the film.", "r²SCAN, half a hole": 0.16, "LAK, whole hole": 0.22}, {"r²SCAN, whole hole": -0.44, "r²SCAN, half a hole": -0.52, "LAK, whole hole": -0.44}, {"r²SCAN, whole hole": -0.01, "r²SCAN, half a hole": -0.04, "LAK, whole hole": -0.02}]}, {"quantity": "the edge of the most changed O within 4 Å at charge +2, in eV", "methods_and_checks": ["Plane-wave PAW DFT in VASP 6.6.1, with the potentials In_d, Ga_d_GW, Zn, O and H, at 450 eV, in a periodic amorphous cell of about 72 metal atoms, made self-consistent at the one k-point (¼, ¼, ¼). Each run begins with a rough one in PBEsol, which in a charged cell gives a BRMIX warning, as it starts from neutral atoms. Every run is a single point at a structure that r²SCAN relaxed in our DFT code, in a cell that a learned potential had quenched. A defect's structure is a minimum from a search about one site. It needn't be the lowest there, nor its charge the stable one. Its O are matched to the perfect film's by the least movement, which also names any vacant site, and a distance from the defect is from the nearest of that site and its H. The O K edge is the absorption of X-rays by one O's 1s electron, in the dipole approximation, as the mean of three polarisations. The cell is made self-consistent, without spin, with a whole 1s electron or half of one taken from that O and from the cell, in the meta-GGA r²SCAN or LAK. With that density held, the empty levels are found at four special k-points. A line's energy is its level, plus the cost in total energy of the whole hole in the same functional, plus one constant for each method, which puts crystalline ZnO's highest peak at 537.6 eV, the median of seven published spectra, which span 1.1 eV. Lines are Gaussians, 1 eV wide at half height, and there are no vibrations or excitations of a second electron. Everything is for 528 to 548 eV. The edge is where the cross-section first reaches 0.25 Mb, the mean energy is weighted by it, and a peak is a maximum that stands out by 3% of the highest. An initial-state shift is the depth of r²SCAN's 1s level with no hole, less the mean in the perfect cell. For that, the levels of the half of the atoms that lie furthest from the defect are aligned with the perfect cell's. The O is the hydroxyl's, or at a vacancy the one within 4 Å whose level the vacancy changes most, up or down. It's compared with the O at the same site of the perfect film. A film's spectrum would be the mean over all its O. The initial-state shifts aren't corrected for the charged defect's periodic images or background. In, Ga and Zn count as bonded to O within 2.65, 2.35 and 2.5 Å, and to H within 2.45, 2.2 and 2.25, and H to O within 1.3. At three sites in r²SCAN with a whole hole, a 3×3×3 mesh in place of the four k-points changed the cross-section by 1% on average, and moved the edge and peaks by at most 0.1 eV, though a faint peak can come or go. No larger cell was tried, and no second code has repeated a spectrum. Six measured peaks of crystalline β-Ga₂O₃, In₂O₃ and Mg(OH)₂ were compared with our nearest ones. On the scale that we had fixed beforehand, from the highest peaks of ZnO and MgO, r²SCAN's with a whole hole were 1.0 eV off on average, or 30% of the peaks' spacing, which misses our bar of 15%. That matched different peaks of MgO, so after seeing the spectra we set the scale here on ZnO alone. On it the miss is 0.5 eV (15%) with a whole hole in either functional, which is no fresh test. Half a hole does as well on the oxides, but gives no separate first peak in the hydroxide. The heights weren't checked, and we found no measured spectrum of a film like these or of a defect."], "members": [{"member": "cell 1, site 162, O 135 (InGa3)", "r²SCAN, whole hole": 532.34, "r²SCAN, half a hole": 532.26, "LAK, whole hole": 532.28}, {"r²SCAN, whole hole": 532.17, "r²SCAN, half a hole": 532.06, "LAK, whole hole": 532.09}, {"member": "cell 1, site 82, O 102 (InGaZn)", "note": "Its form leaves a lasting rearrangement of the film.", "r²SCAN, half a hole": 531.51}, {"note": "Its form leaves a lasting rearrangement of the film.", "r²SCAN, whole hole": 532.06, "r²SCAN, half a hole": 532.07, "LAK, whole hole": 531.96}, {"member": "cell 2, site 117, O 168 (InGa2Zn)", "r²SCAN, whole hole": 532.25, "r²SCAN, half a hole": 532.23, "LAK, whole hole": 532.15}, {"note": "Its form leaves a lasting rearrangement of the film.", "r²SCAN, whole hole": 531.04, "r²SCAN, half a hole": 531.24, "LAK, whole hole": 530.86}, {"member": "cell 2, site 158, O 154 (In2GaZn)", "r²SCAN, whole hole": 531.84, "r²SCAN, half a hole": 531.68, "LAK, whole hole": 531.76}, {"member": "cell 2, site 93, O 86 (In2Ga)", "LAK, whole hole": 531.4}, {"note": "Its form leaves a lasting rearrangement of the film. Its form lies over another that a wider search found at its site."}, {"member": "cell 3, site 127, O 92 (Ga3)", "note": "Its form leaves a lasting rearrangement of the film. Its form lies over another that a wider search found at its site.", "r²SCAN, whole hole": 532.74, "r²SCAN, half a hole": 532.71, "LAK, whole hole": 532.66}, {"member": "cell 3, site 127, from a later search, O 83 (InGa2)", "note": "Its form leaves a lasting rearrangement of the film.", "r²SCAN, whole hole": 532.92, "r²SCAN, half a hole": 532.96, "LAK, whole hole": 532.88}, {"note": "Its form leaves a lasting rearrangement of the film. Its form lies over another that a wider search found at its site.", "r²SCAN, whole hole": 531.7, "r²SCAN, half a hole": 531.59}, {"note": "Its form leaves a lasting rearrangement of the film.", "r²SCAN, half a hole": 532.3, "LAK, whole hole": 532.37}, {"note": "Its form lies over another that a wider search found at its site."}, {"member": "cell 4, site 163, O 162 (In2Ga)", "r²SCAN, whole hole": 531.36, "r²SCAN, half a hole": 531.07, "LAK, whole hole": 531.27}, {"note": "Its form leaves a lasting rearrangement of the film.", "r²SCAN, whole hole": 531.48, "r²SCAN, half a hole": 531.32, "LAK, whole hole": 531.36}, {"member": "cell 4, site 97, O 77 (In3Ga)", "note": "Its form leaves a lasting rearrangement of the film.", "r²SCAN, half a hole": 531.76}, {"member": "cell 5, site 122, O 168 (In2GaZn)", "note": "Its form leaves a lasting rearrangement of the film.", "r²SCAN, whole hole": 532.16, "LAK, whole hole": 532.16}, {"r²SCAN, whole hole": 532.35, "r²SCAN, half a hole": 532.27, "LAK, whole hole": 532.24}, {"member": "cell 5, site 98, O 79 (In3Ga)", "r²SCAN, whole hole": 531.98, "LAK, whole hole": 531.88}, {"member": "cell 6, site 116, O 126 (In2Ga)", "note": "Its form leaves a lasting rearrangement of the film.", "r²SCAN, whole hole": 531.74, "r²SCAN, half a hole": 531.64, "LAK, whole hole": 531.64}, {"member": "cell 6, site 147, O 91 (InGa2)", "r²SCAN, whole hole": 532.57, "r²SCAN, half a hole": 532.68}, {"member": "cell 6, site 72, O 85 (InGa2Zn)", "note": "Its form leaves a lasting rearrangement of the film.", "r²SCAN, half a hole": 532.32, "LAK, whole hole": 532.31}, {"r²SCAN, whole hole": 531.88, "r²SCAN, half a hole": 531.79, "LAK, whole hole": 531.79}, {"r²SCAN, whole hole": 531.84, "r²SCAN, half a hole": 531.72, "LAK, whole hole": 531.86}, {"member": "cell 7, site 93, O 128 (In2Ga)", "note": "Its form lies over another that a wider search found at its site."}, {"member": "cell 7, site 93, from a later search, O 153 (Ga2Zn)", "r²SCAN, whole hole": 532.31, "r²SCAN, half a hole": 532.4, "LAK, whole hole": 532.21}, {"member": "cell 7, site 98, O 87 (InGa2)", "r²SCAN, whole hole": 532.83, "r²SCAN, half a hole": 532.74, "LAK, whole hole": 532.75}, {"member": "cell 8, site 117, O 92 (InGa2Zn)", "note": "Its form leaves a lasting rearrangement of the film.", "r²SCAN, whole hole": 532.64, "LAK, whole hole": 532.53}, {"note": "Its form leaves a lasting rearrangement of the film. Its form lies over another that a wider search found at its site.", "r²SCAN, whole hole": 531.3, "r²SCAN, half a hole": 531.06, "LAK, whole hole": 531.13}, {"r²SCAN, whole hole": 532.32, "r²SCAN, half a hole": 532.16, "LAK, whole hole": 532.27}, {"r²SCAN, whole hole": 532.08, "r²SCAN, half a hole": 531.95, "LAK, whole hole": 532.03}]}, {"quantity": "the mean energy of the most changed O within 4 Å at charge +2, in eV", "methods_and_checks": ["Plane-wave PAW DFT in VASP 6.6.1, with the potentials In_d, Ga_d_GW, Zn, O and H, at 450 eV, in a periodic amorphous cell of about 72 metal atoms, made self-consistent at the one k-point (¼, ¼, ¼). Each run begins with a rough one in PBEsol, which in a charged cell gives a BRMIX warning, as it starts from neutral atoms. Every run is a single point at a structure that r²SCAN relaxed in our DFT code, in a cell that a learned potential had quenched. A defect's structure is a minimum from a search about one site. It needn't be the lowest there, nor its charge the stable one. Its O are matched to the perfect film's by the least movement, which also names any vacant site, and a distance from the defect is from the nearest of that site and its H. The O K edge is the absorption of X-rays by one O's 1s electron, in the dipole approximation, as the mean of three polarisations. The cell is made self-consistent, without spin, with a whole 1s electron or half of one taken from that O and from the cell, in the meta-GGA r²SCAN or LAK. With that density held, the empty levels are found at four special k-points. A line's energy is its level, plus the cost in total energy of the whole hole in the same functional, plus one constant for each method, which puts crystalline ZnO's highest peak at 537.6 eV, the median of seven published spectra, which span 1.1 eV. Lines are Gaussians, 1 eV wide at half height, and there are no vibrations or excitations of a second electron. Everything is for 528 to 548 eV. The edge is where the cross-section first reaches 0.25 Mb, the mean energy is weighted by it, and a peak is a maximum that stands out by 3% of the highest. An initial-state shift is the depth of r²SCAN's 1s level with no hole, less the mean in the perfect cell. For that, the levels of the half of the atoms that lie furthest from the defect are aligned with the perfect cell's. The O is the hydroxyl's, or at a vacancy the one within 4 Å whose level the vacancy changes most, up or down. It's compared with the O at the same site of the perfect film. A film's spectrum would be the mean over all its O. The initial-state shifts aren't corrected for the charged defect's periodic images or background. In, Ga and Zn count as bonded to O within 2.65, 2.35 and 2.5 Å, and to H within 2.45, 2.2 and 2.25, and H to O within 1.3. At three sites in r²SCAN with a whole hole, a 3×3×3 mesh in place of the four k-points changed the cross-section by 1% on average, and moved the edge and peaks by at most 0.1 eV, though a faint peak can come or go. No larger cell was tried, and no second code has repeated a spectrum. Six measured peaks of crystalline β-Ga₂O₃, In₂O₃ and Mg(OH)₂ were compared with our nearest ones. On the scale that we had fixed beforehand, from the highest peaks of ZnO and MgO, r²SCAN's with a whole hole were 1.0 eV off on average, or 30% of the peaks' spacing, which misses our bar of 15%. That matched different peaks of MgO, so after seeing the spectra we set the scale here on ZnO alone. On it the miss is 0.5 eV (15%) with a whole hole in either functional, which is no fresh test. Half a hole does as well on the oxides, but gives no separate first peak in the hydroxide. The heights weren't checked, and we found no measured spectrum of a film like these or of a defect."], "members": [{"member": "cell 1, site 162, O 135 (InGa3)", "r²SCAN, whole hole": 538.72, "r²SCAN, half a hole": 539.05, "LAK, whole hole": 538.72}, {"r²SCAN, whole hole": 538.53, "r²SCAN, half a hole": 538.8, "LAK, whole hole": 538.52}, {"member": "cell 1, site 82, O 102 (InGaZn)", "note": "Its form leaves a lasting rearrangement of the film.", "r²SCAN, whole hole": 537.9, "r²SCAN, half a hole": 538.04, "LAK, whole hole": 537.84}, {"note": "Its form leaves a lasting rearrangement of the film.", "r²SCAN, whole hole": 538.62, "r²SCAN, half a hole": 539.02, "LAK, whole hole": 538.59}, {"member": "cell 2, site 117, O 168 (InGa2Zn)", "LAK, whole hole": 538.57}, {"note": "Its form leaves a lasting rearrangement of the film.", "r²SCAN, half a hole": 538.54}, {"member": "cell 2, site 158, O 154 (In2GaZn)"}, {"member": "cell 2, site 93, O 86 (In2Ga)"}, {"note": "Its form leaves a lasting rearrangement of the film. Its form lies over another that a wider search found at its site."}, {"member": "cell 3, site 127, O 92 (Ga3)", "note": "Its form leaves a lasting rearrangement of the film. Its form lies over another that a wider search found at its site.", "r²SCAN, whole hole": 538.85, "r²SCAN, half a hole": 539.28, "LAK, whole hole": 538.85}, {"member": "cell 3, site 127, from a later search, O 83 (InGa2)", "note": "Its form leaves a lasting rearrangement of the film.", "r²SCAN, whole hole": 538.82, "r²SCAN, half a hole": 539.19, "LAK, whole hole": 538.78}, {"note": "Its form leaves a lasting rearrangement of the film. Its form lies over another that a wider search found at its site.", "r²SCAN, whole hole": 538.55, "r²SCAN, half a hole": 538.81, "LAK, whole hole": 538.53}, {"note": "Its form leaves a lasting rearrangement of the film.", "r²SCAN, half a hole": 538.96, "LAK, whole hole": 538.64}, {"note": "Its form lies over another that a wider search found at its site."}, {"member": "cell 4, site 163, O 162 (In2Ga)", "r²SCAN, half a hole": 538.55}, {"note": "Its form leaves a lasting rearrangement of the film.", "r²SCAN, half a hole": 538.16, "LAK, whole hole": 538.09}, {"member": "cell 4, site 97, O 77 (In3Ga)", "note": "Its form leaves a lasting rearrangement of the film.", "r²SCAN, whole hole": 538.39, "LAK, whole hole": 538.39}, {"member": "cell 5, site 122, O 168 (In2GaZn)", "note": "Its form leaves a lasting rearrangement of the film.", "r²SCAN, whole hole": 538.22, "r²SCAN, half a hole": 538.49}, {"r²SCAN, whole hole": 539.0, "r²SCAN, half a hole": 539.4, "LAK, whole hole": 538.98}, {"member": "cell 5, site 98, O 79 (In3Ga)", "r²SCAN, whole hole": 538.33, "r²SCAN, half a hole": 538.4, "LAK, whole hole": 538.29}, {"member": "cell 6, site 116, O 126 (In2Ga)", "note": "Its form leaves a lasting rearrangement of the film.", "r²SCAN, half a hole": 538.72}, {"member": "cell 6, site 147, O 91 (InGa2)", "r²SCAN, whole hole": 538.4, "LAK, whole hole": 538.38}, {"member": "cell 6, site 72, O 85 (InGa2Zn)", "note": "Its form leaves a lasting rearrangement of the film.", "r²SCAN, whole hole": 538.29, "LAK, whole hole": 538.22}, {"r²SCAN, whole hole": 538.61, "r²SCAN, half a hole": 538.81, "LAK, whole hole": 538.54}, {"member": "cell 7, site 93, O 128 (In2Ga)", "note": "Its form lies over another that a wider search found at its site.", "LAK, whole hole": 538.24}, {"member": "cell 7, site 93, from a later search, O 153 (Ga2Zn)", "r²SCAN, whole hole": 538.71, "r²SCAN, half a hole": 539.09}, {"member": "cell 7, site 98, O 87 (InGa2)", "LAK, whole hole": 538.36}, {"member": "cell 8, site 117, O 92 (InGa2Zn)", "note": "Its form leaves a lasting rearrangement of the film.", "r²SCAN, whole hole": 538.59, "LAK, whole hole": 538.53}, {"note": "Its form leaves a lasting rearrangement of the film. Its form lies over another that a wider search found at its site.", "r²SCAN, whole hole": 538.29, "r²SCAN, half a hole": 538.48}, {"r²SCAN, half a hole": 538.52, "LAK, whole hole": 538.25}, {"r²SCAN, whole hole": 537.75, "r²SCAN, half a hole": 537.96, "LAK, whole hole": 537.71}]}, {"quantity": "the change from the perfect film in the edge of the most changed O within 4 Å at charge +2, in eV", "methods_and_checks": ["Plane-wave PAW DFT in VASP 6.6.1, with the potentials In_d, Ga_d_GW, Zn, O and H, at 450 eV, in a periodic amorphous cell of about 72 metal atoms, made self-consistent at the one k-point (¼, ¼, ¼). Each run begins with a rough one in PBEsol, which in a charged cell gives a BRMIX warning, as it starts from neutral atoms. Every run is a single point at a structure that r²SCAN relaxed in our DFT code, in a cell that a learned potential had quenched. A defect's structure is a minimum from a search about one site. It needn't be the lowest there, nor its charge the stable one. Its O are matched to the perfect film's by the least movement, which also names any vacant site, and a distance from the defect is from the nearest of that site and its H. The O K edge is the absorption of X-rays by one O's 1s electron, in the dipole approximation, as the mean of three polarisations. The cell is made self-consistent, without spin, with a whole 1s electron or half of one taken from that O and from the cell, in the meta-GGA r²SCAN or LAK. With that density held, the empty levels are found at four special k-points. A line's energy is its level, plus the cost in total energy of the whole hole in the same functional, plus one constant for each method, which puts crystalline ZnO's highest peak at 537.6 eV, the median of seven published spectra, which span 1.1 eV. Lines are Gaussians, 1 eV wide at half height, and there are no vibrations or excitations of a second electron. Everything is for 528 to 548 eV. The edge is where the cross-section first reaches 0.25 Mb, the mean energy is weighted by it, and a peak is a maximum that stands out by 3% of the highest. An initial-state shift is the depth of r²SCAN's 1s level with no hole, less the mean in the perfect cell. For that, the levels of the half of the atoms that lie furthest from the defect are aligned with the perfect cell's. The O is the hydroxyl's, or at a vacancy the one within 4 Å whose level the vacancy changes most, up or down. It's compared with the O at the same site of the perfect film. A film's spectrum would be the mean over all its O. The initial-state shifts aren't corrected for the charged defect's periodic images or background. In, Ga and Zn count as bonded to O within 2.65, 2.35 and 2.5 Å, and to H within 2.45, 2.2 and 2.25, and H to O within 1.3. At three sites in r²SCAN with a whole hole, a 3×3×3 mesh in place of the four k-points changed the cross-section by 1% on average, and moved the edge and peaks by at most 0.1 eV, though a faint peak can come or go. No larger cell was tried, and no second code has repeated a spectrum. Six measured peaks of crystalline β-Ga₂O₃, In₂O₃ and Mg(OH)₂ were compared with our nearest ones. On the scale that we had fixed beforehand, from the highest peaks of ZnO and MgO, r²SCAN's with a whole hole were 1.0 eV off on average, or 30% of the peaks' spacing, which misses our bar of 15%. That matched different peaks of MgO, so after seeing the spectra we set the scale here on ZnO alone. On it the miss is 0.5 eV (15%) with a whole hole in either functional, which is no fresh test. Half a hole does as well on the oxides, but gives no separate first peak in the hydroxide. The heights weren't checked, and we found no measured spectrum of a film like these or of a defect."], "members": [{"member": "cell 1, site 162, O 135 (InGa3)", "r²SCAN, whole hole": -0.35, "r²SCAN, half a hole": -0.5, "LAK, whole hole": -0.35}, {"r²SCAN, half a hole": -0.09, "LAK, whole hole": 0.11}, {"member": "cell 1, site 82, O 102 (InGaZn)", "note": "Its form leaves a lasting rearrangement of the film.", "r²SCAN, whole hole": -0.02, "LAK, whole hole": 0.04}, {"note": "Its form leaves a lasting rearrangement of the film.", "r²SCAN, whole hole": 0.34, "LAK, whole hole": 0.29}, {"member": "cell 2, site 117, O 168 (InGa2Zn)", "r²SCAN, whole hole": 0.17, "r²SCAN, half a hole": 0.26, "LAK, whole hole": 0.08}, {"note": "Its form leaves a lasting rearrangement of the film.", "r²SCAN, whole hole": 0.04, "r²SCAN, half a hole": 0.07, "LAK, whole hole": -0.11}, {"member": "cell 2, site 158, O 154 (In2GaZn)", "r²SCAN, whole hole": 0.23, "r²SCAN, half a hole": 0.23, "LAK, whole hole": 0.2}, {"member": "cell 2, site 93, O 86 (In2Ga)", "r²SCAN, half a hole": 0.24, "LAK, whole hole": 0.03}, {"note": "Its form leaves a lasting rearrangement of the film. Its form lies over another that a wider search found at its site."}, {"member": "cell 3, site 127, O 92 (Ga3)", "note": "Its form leaves a lasting rearrangement of the film. Its form lies over another that a wider search found at its site.", "r²SCAN, whole hole": -0.62, "r²SCAN, half a hole": -0.75, "LAK, whole hole": -0.69}, {"member": "cell 3, site 127, from a later search, O 83 (InGa2)", "note": "Its form leaves a lasting rearrangement of the film.", "r²SCAN, whole hole": 0.35, "r²SCAN, half a hole": 0.24, "LAK, whole hole": 0.31}, {"note": "Its form leaves a lasting rearrangement of the film. Its form lies over another that a wider search found at its site.", "r²SCAN, whole hole": -0.55, "r²SCAN, half a hole": -0.58, "LAK, whole hole": -0.56}, {"r²SCAN, whole hole": -0.32, "r²SCAN, half a hole": -0.82, "LAK, whole hole": -0.26}, {"note": "Its form leaves a lasting rearrangement of the film.", "r²SCAN, whole hole": 0.56, "r²SCAN, half a hole": 0.51, "LAK, whole hole": 0.56}, {"note": "Its form lies over another that a wider search found at its site.", "r²SCAN, whole hole": 0.02, "r²SCAN, half a hole": -0.07, "LAK, whole hole": 0.03}, {"member": "cell 4, site 163, O 162 (In2Ga)", "r²SCAN, whole hole": -0.41, "r²SCAN, half a hole": -0.55, "LAK, whole hole": -0.48}, {"note": "Its form leaves a lasting rearrangement of the film.", "r²SCAN, whole hole": -0.02, "r²SCAN, half a hole": -0.1, "LAK, whole hole": -0.06}, {"member": "cell 4, site 97, O 77 (In3Ga)", "note": "Its form leaves a lasting rearrangement of the film.", "r²SCAN, whole hole": -0.13, "r²SCAN, half a hole": -0.11, "LAK, whole hole": -0.18}, {"r²SCAN, whole hole": -1.39, "r²SCAN, half a hole": -1.24, "LAK, whole hole": -1.65}, {"member": "cell 5, site 122, O 168 (In2GaZn)", "note": "Its form leaves a lasting rearrangement of the film.", "r²SCAN, whole hole": 0.02, "r²SCAN, half a hole": -0.22, "LAK, whole hole": 0.11}, {"r²SCAN, whole hole": -0.01, "r²SCAN, half a hole": 0.0, "LAK, whole hole": -0.09}, {"member": "cell 5, site 98, O 79 (In3Ga)", "r²SCAN, half a hole": 0.09}, {"r²SCAN, whole hole": -0.5, "r²SCAN, half a hole": -0.48, "LAK, whole hole": -0.54}, {"member": "cell 6, site 116, O 126 (In2Ga)", "note": "Its form leaves a lasting rearrangement of the film.", "r²SCAN, whole hole": -1.03, "r²SCAN, half a hole": -1.1, "LAK, whole hole": -1.09}, {"member": "cell 6, site 147, O 91 (InGa2)", "r²SCAN, whole hole": 0.11, "r²SCAN, half a hole": 0.26, "LAK, whole hole": 0.09}, {"member": "cell 6, site 72, O 85 (InGa2Zn)", "note": "Its form leaves a lasting rearrangement of the film.", "r²SCAN, whole hole": -0.64, "r²SCAN, half a hole": -0.69, "LAK, whole hole": -0.64}, {"r²SCAN, whole hole": -0.32, "LAK, whole hole": -0.38}, {"r²SCAN, whole hole": 0.44, "r²SCAN, half a hole": 0.45, "LAK, whole hole": 0.5}, {"member": "cell 7, site 93, O 128 (In2Ga)", "note": "Its form lies over another that a wider search found at its site.", "r²SCAN, whole hole": -0.08, "r²SCAN, half a hole": -0.16, "LAK, whole hole": -0.11}, {"member": "cell 7, site 93, from a later search, O 153 (Ga2Zn)", "r²SCAN, whole hole": 0.67, "r²SCAN, half a hole": 0.71, "LAK, whole hole": 0.59}, {"member": "cell 7, site 98, O 87 (InGa2)", "r²SCAN, whole hole": 0.15, "r²SCAN, half a hole": 0.15, "LAK, whole hole": 0.09}, {"member": "cell 8, site 117, O 92 (InGa2Zn)", "note": "Its form leaves a lasting rearrangement of the film.", "r²SCAN, whole hole": 0.81, "r²SCAN, half a hole": 0.94, "LAK, whole hole": 0.73}, {"note": "Its form leaves a lasting rearrangement of the film. Its form lies over another that a wider search found at its site.", "r²SCAN, whole hole": -0.34, "r²SCAN, half a hole": -0.31, "LAK, whole hole": -0.48}, {"r²SCAN, whole hole": -0.09}, {"r²SCAN, whole hole": 0.96, "r²SCAN, half a hole": 0.9, "LAK, whole hole": 0.95}]}, {"quantity": "the change from the perfect film in the mean energy of the most changed O within 4 Å at charge +2, in eV", "methods_and_checks": ["Plane-wave PAW DFT in VASP 6.6.1, with the potentials In_d, Ga_d_GW, Zn, O and H, at 450 eV, in a periodic amorphous cell of about 72 metal atoms, made self-consistent at the one k-point (¼, ¼, ¼). Each run begins with a rough one in PBEsol, which in a charged cell gives a BRMIX warning, as it starts from neutral atoms. Every run is a single point at a structure that r²SCAN relaxed in our DFT code, in a cell that a learned potential had quenched. A defect's structure is a minimum from a search about one site. It needn't be the lowest there, nor its charge the stable one. Its O are matched to the perfect film's by the least movement, which also names any vacant site, and a distance from the defect is from the nearest of that site and its H. The O K edge is the absorption of X-rays by one O's 1s electron, in the dipole approximation, as the mean of three polarisations. The cell is made self-consistent, without spin, with a whole 1s electron or half of one taken from that O and from the cell, in the meta-GGA r²SCAN or LAK. With that density held, the empty levels are found at four special k-points. A line's energy is its level, plus the cost in total energy of the whole hole in the same functional, plus one constant for each method, which puts crystalline ZnO's highest peak at 537.6 eV, the median of seven published spectra, which span 1.1 eV. Lines are Gaussians, 1 eV wide at half height, and there are no vibrations or excitations of a second electron. Everything is for 528 to 548 eV. The edge is where the cross-section first reaches 0.25 Mb, the mean energy is weighted by it, and a peak is a maximum that stands out by 3% of the highest. An initial-state shift is the depth of r²SCAN's 1s level with no hole, less the mean in the perfect cell. For that, the levels of the half of the atoms that lie furthest from the defect are aligned with the perfect cell's. The O is the hydroxyl's, or at a vacancy the one within 4 Å whose level the vacancy changes most, up or down. It's compared with the O at the same site of the perfect film. A film's spectrum would be the mean over all its O. The initial-state shifts aren't corrected for the charged defect's periodic images or background. In, Ga and Zn count as bonded to O within 2.65, 2.35 and 2.5 Å, and to H within 2.45, 2.2 and 2.25, and H to O within 1.3. At three sites in r²SCAN with a whole hole, a 3×3×3 mesh in place of the four k-points changed the cross-section by 1% on average, and moved the edge and peaks by at most 0.1 eV, though a faint peak can come or go. No larger cell was tried, and no second code has repeated a spectrum. Six measured peaks of crystalline β-Ga₂O₃, In₂O₃ and Mg(OH)₂ were compared with our nearest ones. On the scale that we had fixed beforehand, from the highest peaks of ZnO and MgO, r²SCAN's with a whole hole were 1.0 eV off on average, or 30% of the peaks' spacing, which misses our bar of 15%. That matched different peaks of MgO, so after seeing the spectra we set the scale here on ZnO alone. On it the miss is 0.5 eV (15%) with a whole hole in either functional, which is no fresh test. Half a hole does as well on the oxides, but gives no separate first peak in the hydroxide. The heights weren't checked, and we found no measured spectrum of a film like these or of a defect."], "members": [{"member": "cell 1, site 162, O 135 (InGa3)", "r²SCAN, whole hole": 0.13, "r²SCAN, half a hole": 0.06}, {"r²SCAN, whole hole": -0.16, "LAK, whole hole": -0.15}, {"member": "cell 1, site 82, O 102 (InGaZn)", "note": "Its form leaves a lasting rearrangement of the film.", "r²SCAN, whole hole": -1.11, "r²SCAN, half a hole": -1.17, "LAK, whole hole": -1.11}, {"note": "Its form leaves a lasting rearrangement of the film.", "r²SCAN, whole hole": 0.25, "r²SCAN, half a hole": 0.29, "LAK, whole hole": 0.23}, {"member": "cell 2, site 117, O 168 (InGa2Zn)", "r²SCAN, whole hole": -0.32, "r²SCAN, half a hole": -0.38, "LAK, whole hole": -0.36}, {"note": "Its form leaves a lasting rearrangement of the film.", "r²SCAN, whole hole": 0.22, "r²SCAN, half a hole": 0.18, "LAK, whole hole": 0.23}, {"member": "cell 2, site 158, O 154 (In2GaZn)", "r²SCAN, whole hole": -0.57, "r²SCAN, half a hole": -0.54, "LAK, whole hole": -0.57}, {"member": "cell 2, site 93, O 86 (In2Ga)", "r²SCAN, whole hole": -0.29, "r²SCAN, half a hole": -0.33, "LAK, whole hole": -0.31}, {"note": "Its form leaves a lasting rearrangement of the film. Its form lies over another that a wider search found at its site.", "r²SCAN, half a hole": -0.2, "LAK, whole hole": -0.2}, {"member": "cell 3, site 127, O 92 (Ga3)", "note": "Its form leaves a lasting rearrangement of the film. Its form lies over another that a wider search found at its site.", "r²SCAN, whole hole": -0.25, "r²SCAN, half a hole": -0.32, "LAK, whole hole": -0.29}, {"member": "cell 3, site 127, from a later search, O 83 (InGa2)", "note": "Its form leaves a lasting rearrangement of the film.", "r²SCAN, whole hole": -0.16, "r²SCAN, half a hole": -0.18, "LAK, whole hole": -0.2}, {"note": "Its form leaves a lasting rearrangement of the film. Its form lies over another that a wider search found at its site.", "r²SCAN, whole hole": 0.3}, {"LAK, whole hole": -0.11}, {"note": "Its form leaves a lasting rearrangement of the film.", "r²SCAN, whole hole": 0.28, "LAK, whole hole": 0.25}, {"note": "Its form lies over another that a wider search found at its site."}, {"member": "cell 4, site 163, O 162 (In2Ga)", "r²SCAN, half a hole": -0.26, "LAK, whole hole": -0.13}, {"note": "Its form leaves a lasting rearrangement of the film.", "r²SCAN, whole hole": -0.41, "r²SCAN, half a hole": -0.53, "LAK, whole hole": -0.38}, {"member": "cell 4, site 97, O 77 (In3Ga)", "note": "Its form leaves a lasting rearrangement of the film.", "r²SCAN, whole hole": 0.09, "r²SCAN, half a hole": 0.0, "LAK, whole hole": 0.07}, {"r²SCAN, whole hole": -0.16, "r²SCAN, half a hole": -0.22, "LAK, whole hole": -0.18}, {"member": "cell 5, site 122, O 168 (In2GaZn)", "note": "Its form leaves a lasting rearrangement of the film.", "r²SCAN, whole hole": -0.24, "r²SCAN, half a hole": -0.35, "LAK, whole hole": -0.23}, {"r²SCAN, half a hole": 0.11, "LAK, whole hole": 0.09}, {"member": "cell 5, site 98, O 79 (In3Ga)", "r²SCAN, whole hole": 0.02, "r²SCAN, half a hole": -0.09, "LAK, whole hole": 0.01}, {"r²SCAN, whole hole": -0.13, "r²SCAN, half a hole": -0.21, "LAK, whole hole": -0.18}, {"member": "cell 6, site 116, O 126 (In2Ga)", "note": "Its form leaves a lasting rearrangement of the film.", "r²SCAN, whole hole": -0.05, "r²SCAN, half a hole": -0.13, "LAK, whole hole": -0.09}, {"member": "cell 6, site 147, O 91 (InGa2)", "r²SCAN, whole hole": -0.36, "LAK, whole hole": -0.38}, {"member": "cell 6, site 72, O 85 (InGa2Zn)", "note": "Its form leaves a lasting rearrangement of the film.", "r²SCAN, whole hole": -0.47, "r²SCAN, half a hole": -0.68, "LAK, whole hole": -0.53}, {"r²SCAN, whole hole": -0.21, "LAK, whole hole": -0.22}, {"r²SCAN, whole hole": 0.16, "r²SCAN, half a hole": 0.16}, {"member": "cell 7, site 93, O 128 (In2Ga)", "note": "Its form lies over another that a wider search found at its site.", "LAK, whole hole": -0.28}, {"member": "cell 7, site 93, from a later search, O 153 (Ga2Zn)", "r²SCAN, whole hole": 0.18, "r²SCAN, half a hole": 0.29}, {"member": "cell 7, site 98, O 87 (InGa2)", "r²SCAN, whole hole": -0.09, "r²SCAN, half a hole": -0.07, "LAK, whole hole": -0.11}, {"member": "cell 8, site 117, O 92 (InGa2Zn)", "note": "Its form leaves a lasting rearrangement of the film.", "r²SCAN, whole hole": -0.22, "r²SCAN, half a hole": -0.16, "LAK, whole hole": -0.2}, {"note": "Its form leaves a lasting rearrangement of the film. Its form lies over another that a wider search found at its site.", "r²SCAN, whole hole": -0.67, "r²SCAN, half a hole": -0.77, "LAK, whole hole": -0.69}, {"r²SCAN, whole hole": -0.3, "r²SCAN, half a hole": -0.38, "LAK, whole hole": -0.3}, {"r²SCAN, whole hole": -0.23, "r²SCAN, half a hole": -0.21, "LAK, whole hole": -0.24}, {"r²SCAN, whole hole": -0.41, "r²SCAN, half a hole": -0.31}]}]}